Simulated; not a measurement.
{"formula": "KNaS2", "space_group": "P-62m", "property": "band gap", "method": {"name": "HSE06, without phonons or spin–orbit coupling, but for the values that name the coupling", "program": "dft", "known_error": "In our tests on 150 semiconductors to which it gave 1 to 4 eV, HSE06 missed the measured gap by 0.3 eV on average, and was up to about 1 eV too narrow in ionic ones."}, "values": {"band_gap_eV": 2.25, "gap_type": "indirect", "valence_top_at": "Γ", "conduction_bottom_at": "A", "least_direct_gap_eV": 2.67, "least_direct_gap_at": "H", "band_gap_with_spin_orbit_eV": 2.22}, "structure": {"cell": {"a": 7.945, "c": 5.728}, "sites": [["K", "3f", 0.3632, 0, 0], ["Na", "3g", 0.6886, 0, 0.5], ["S", "2e", 0, 0, 0.188], ["S", "4h", "1/3", "2/3", 0.3149]], "relaxed_in": "r²SCAN+rVV10", "starting_structure": "a calculated one from the Open Quantum Materials Database"}, "ground_state": {"method": "r²SCAN+rVV10", "program": "dft", "energy_above_hull_meV_per_atom": 46, "band_gap_eV": 1.44, "magnetic_order": "none"}, "notes_on_the_results": {"notes": ["The gap with spin–orbit coupling is HSE06's, less the 0.03 eV that the coupling takes from the gap in r²SCAN on this structure."]}, "run_times": {"this_property": ["HSE06 single point with band energies (12 atoms, 80 k-points, bands at 4 k-points): 20 s on 16 vCPUs (AMD EPYC 9R45).", "r²SCAN single point, 2 runs (12 atoms): 11 s (36 k-points) and 18 s (175 k-points) on 4 vCPUs (Intel Xeon).", "r²SCAN single point with band energies, 3 runs (12 atoms, 36 k-points): from 11 s (bands at 6 k-points) to 30 s (bands at 47 k-points) on 4 vCPUs (Intel Xeon), summing to 59 s.", "r²SCAN+SOC single point with band energies (12 atoms, 36 k-points, with a search for the band edges over many further k-points): 25 s on 16 vCPUs (Intel Xeon).", "Together these used 18 vCPU-minutes.", "Of these, the runs added for a study of the band edges with spin–orbit coupling (methods run: r²SCAN, r²SCAN+SOC) used 13 vCPU-minutes.", "A calculation may also rest on runs that weren't added for it."]}}